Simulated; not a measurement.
{"formula": "Fr2RbCeCl6", "space_group": "Fm-3m", "property": "magnetic ground state among collinear orders", "method": {"name": "r²SCAN+U (U = 1 eV on Ce)", "program": "dft", "known_error": "On oxides and halides of Ce and uranium we have tested it on only two measured magnets, which are too few to give its error."}, "notes": ["The moments are spins alone, and a site's is that within a sphere whose radius is about 0.4 of its atom's shortest bond.", "The values with spin–orbit coupling rest on a further run, with no atom moved and the spins started along c. All the others leave it out. A small change in Ce's spin doesn't show that the coupling matters little.", "Nearly all the compounds of Fr from which the hull is built are copies of like elements' compounds, so a missing competing phase is likelier than usual.", "The electrons with a U may settle in several states, and this is the lowest that a search found in this cell. The moment on Ce is the spin alone, without the orbital moment, which opposes the spin and is usually larger.", "In our tests on UO₂, CeO₂ and CeF₃, the gap in r²SCAN+U was about 1 to 3 eV too narrow (against the measured gaps in Chen and Kaltsoyannis, J. Phys. Chem. C 126, 11426, 2022; Lukens et al., Chemical Science, 2023; and Itoh et al., Journal of Luminescence, 2009)."], "caution": "Some of these results are doubtful; see the notes after them.", "values": {"magnetic_order": "ferromagnetic", "kind_of_order_is_decided_in_this_method": false, "net_moment_μB_per_formula_unit": 1.0, "magnetisation_T": 0.029, "site_moments_μB": {"Ce": 0.99}, "with_spin_orbit": {"sizes_of_spin_moments_μB": {"Ce": 0.98}, "net_spin_moment_μB_per_formula_unit": 0.99}, "without_it_on_the_same_k_points": {"sizes_of_spin_moments_μB": {"Ce": 0.99}, "net_spin_moment_μB_per_formula_unit": 1.0}, "list_of_orders": [{"order": "parallel spins", "energy_meV_per_magnetic_atom": 0}, {"order": "spins opposed in half of the Ce–Ce pairs at 8.27 Å", "energy_meV_per_magnetic_atom": 0.0}, {"order": "spins opposed in 2/3 of the Ce–Ce pairs at 8.27 Å", "energy_meV_per_magnetic_atom": 0.1}, {"order": "no moments", "energy_meV_per_magnetic_atom": 978}]}, "structure": {"cell": {"a": 11.696}, "sites": [["Fr", "8c", 0.25, 0.25, 0.25], ["Rb", "4a", 0, 0, 0], ["Ce", "4b", 0.5, 0.5, 0.5], ["Cl", "24e", 0.2653, 0, 0]], "relaxed_in": "r²SCAN+U (U = 1 eV on Ce)", "starting_structure": "a guess, made by putting other elements into another crystal's structure, with its cell estimated from like compounds, by learned potentials and a fit to DFT's volumes"}, "ground_state": {"method": "r²SCAN+U", "program": "dft", "energy_above_hull_meV_per_atom": 27}, "notes_on_the_results": {"notes": ["By their coarse meshes of k-points, the list's energies can be several meV off.", "The magnetic order is undecided, since the lowest states are too close to rank with confidence. One of them has opposed spins and no net moment, and the values are for another. The spins lie 8.3 Å or more apart and hardly couple, so they would be paramagnetic at all but the lowest temperatures.", "This is the lowest state found from four collinear starts. The list's distances and energies, per Ce, are from rougher runs with fewer k-points, on the structure relaxed from parallel spins. With the full k-points, and relaxed only where that promised a gain, the best other state lies within 0.1 meV per Ce of it. In the list, the state at +978 is a metal."]}}